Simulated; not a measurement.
{"material": "amorphous Zn₅₅In₄₅ oxide", "family": "amorphous oxide semiconductors", "design": {"base": "Zn", "second": "In", "second_percent": 45, "third": null, "third_percent": 0, "fourth": null, "fourth_percent": 0}, "nominal_atomic_percent": {"In": 20.22, "O": 55.06, "Zn": 24.72}, "method": "One cell of this glass, which learned potentials quenched from the melt and DFT then relaxed. One cell's values scatter about the glass's. Springs kept the hot anions from pairing. So fast a quench leaves more disorder than a real glass has, and the composition may really crystallise or unmix. VASP then calculated the cells in r²SCAN+rVV10 at one k-point, without spin. A cell counts as relaxed if no force is over 0.15 eV/Å. A learned potential proposes how the ions follow a strain or a field, and directions in which it slides are pinned. That can leave one cell's modulus a fifth too high. The moduli are Voigt's averages, an upper bound. Neighbours are counted within 1.32 times the cation's usual distance to its three nearest anions, and their means are over the cations. The mean bond length averages each kind of bond's median. The formation energy is from the elements' crystals and molecules, whose runs had their own cutoff and k-meshes, with no correction. The electrons' responses are plain r²SCAN's. ε∞ is from our DFT code, by perturbation theory on a 3×3×3 mesh, with the cells as VASP had relaxed them. The ions' part of κ is VASP's, with Born charges from a finite field at one k-point. The spectrum is VASP's, of independent electrons on a 3×3×3 mesh, with the empty bands raised by HSE06's shift. Tauc's line is fitted where α is 30,000 to 200,000 per cm, and no gap is given where it ends well below the cells' lowest transitions. The index is at 633 nm, from our DFT code's ε∞, with that spectrum's dispersion.", "check_against_measurements": {"summary": "Against measurements on dense films and bulk glasses of oxides and oxynitrides, this method's mean error, and its root-mean-square error in a change, were: density 1% low and 5% (45 cases); Young's modulus 18% low and 21% (29 cases); index 1% high and 3% (34 cases); dielectric constant κ 3% low and 37% (76 cases); Tauc gap 13% low and 23% (31 cases, and 1 with no value). Over amorphous materials of all sorts, they were 1% high and 2% for 50 bond lengths, and 1% high and 13% for 53 coordination numbers. No formation energy or thermal conductivity was compared. Those cases had ε∞ from VASP's finite field at one k-point, so the index and κ with our DFT code's ε∞ haven't been compared with measurements.", "properties": {"density": {"bar": "met", "least_change_taken_as_resolved": "12%"}, "Young's modulus": {"bar": "missed, with an error in a change of 21% (23% among films), against a bar of 11% and 64% for predicting no change", "least_change_taken_as_resolved": "26%"}, "refractive index": {"bar": "missed, with an error in a change of 4.1% among films, against a bar of 3.5% and 19% for predicting no change", "least_change_taken_as_resolved": "7%"}, "dielectric constant κ": {"bar": "missed, with an error in a change of 37% (45% among films), against a bar of 15% and 90% for predicting no change", "least_change_taken_as_resolved": "57%"}, "mean bond length": {"bar": "missed, with an error in a change of 2.7% among films, against a bar of 2% and 22% for predicting no change", "least_change_taken_as_resolved": "4%"}, "mean coordination number": {"bar": "missed, with an error in a change of 13% (15% among films), against a bar of 10% and 69% for predicting no change", "least_change_taken_as_resolved": "17%"}}}, "atoms_in_the_cell": {"In": 20, "O": 54, "Zn": 24}, "density_g_per_cm3": 6.072, "youngs_modulus_gpa": 89.514, "mean_coordination": 4.705, "mean_bond_length_angstrom": 2.068, "formation_energy_ev_per_atom": -1.632, "static_dielectric_constant": 13.879, "refractive_index": 2.199, "bulk_modulus_gpa": 102.93, "shear_modulus_gpa": 33.03, "electronic_dielectric_constant": 4.423, "hse06_gap_between_levels_at_gamma_ev": 2.08, "failures": [], "structure_from_the_learned_potential": {"cubic_cell_side_angstrom": 10.945, "positions_angstrom": {"In": [[2.825, 7.828, 4.023], [9.938, 2.008, 1.161], [5.168, 9.38, 2.041], [6.425, 1.326, 6.408], [10.084, 7.694, 4.622], [5.9, 9.171, 8.36], [0.118, 7.912, 1.533], [9.341, 2.794, 8.835], [10.042, 1.954, 5.328], [4.555, 6.452, 6.301], [2.435, 5.629, 1.292], [3.32, 0.892, 8.252], [5.251, 6.28, 10.908], [2.647, 9.097, 10.023], [7.832, 6.872, 2.396], [1.664, 6.007, 9.399], [10.151, 7.936, 8.242], [7.242, 5.974, 8.383], [2.189, 10.922, 1.799], [4.055, 10.15, 5.425]], "O": [[4.07, 9.925, 8.699], [4.913, 1.185, 4.924], [9.748, 4.097, 4.999], [7.72, 5.534, 0.671], [3.719, 10.04, 0.74], [6.244, 7.474, 9.49], [9.907, 6.486, 2.901], [0.975, 9.614, 0.513], [2.593, 0.434, 6.327], [6.253, 3.16, 2.899], [8.599, 0.518, 1.878], [8.878, 6.899, 9.467], [6.36, 7.273, 6.798], [3.221, 5.611, 7.613], [2.401, 2.74, 8.651], [2.108, 7.446, 2.182], [10.715, 2.194, 7.36], [8.997, 3.448, 2.345], [7.72, 1.576, 8.055], [0.395, 6.303, 0.183], [5.024, 2.12, 7.878], [7.079, 2.386, 10.863], [2.481, 9.968, 3.77], [7.083, 10.059, 9.983], [8.991, 8.414, 1.154], [3.034, 1.624, 2.959], [4.483, 5.232, 1.554], [7.883, 1.951, 4.964], [10.504, 10.848, 5.787], [4.988, 8.749, 4.031], [5.651, 4.723, 9.288], [0.069, 1.457, 3.484], [8.097, 8.511, 3.941], [1.906, 3.333, 5.427], [0.514, 5.268, 7.735], [9.969, 9.924, 8.551], [6.12, 10.081, 6.462], [2.553, 4.457, 10.499], [1.332, 4.52, 2.754], [9.586, 1.076, 10.211], [3.273, 7.103, 10.442], [9.465, 7.109, 6.479], [3.326, 8.188, 6.1], [7.004, 5.642, 3.918], [6.002, 0.332, 2.15], [8.394, 4.393, 7.8], [1.59, 10.893, 9.041], [10.732, 9.185, 3.296], [1.101, 1.685, 0.886], [1.141, 6.784, 5.022], [6.216, 7.804, 1.267], [1.276, 7.913, 8.516], [3.865, 5.777, 4.45], [10.339, 3.66, 10.481]], "Zn": [[9.809, 5.146, 6.64], [7.257, 3.756, 1.253], [10.347, 4.644, 3.15], [2.003, 5.013, 4.584], [8.956, 9.762, 2.632], [6.29, 2.742, 9.205], [1.775, 6.995, 6.839], [7.884, 3.932, 4.174], [5.302, 5.044, 3.247], [1.43, 2.632, 2.764], [1.351, 2.938, 10.341], [9.561, 5.492, 10.808], [3.061, 1.905, 5.087], [1.279, 3.515, 7.233], [6.702, 8.493, 5.213], [4.901, 1.791, 2.925], [7.727, 8.254, 10.675], [7.456, 1.38, 3.174], [0.704, 10.625, 4.301], [3.851, 4.089, 8.775], [0.024, 10.705, 10.192], [7.088, 0.534, 0.454], [0.47, 0.128, 7.429], [8.426, 0.017, 8.919]]}}, "structure_relaxed_by_dft": {"cubic_cell_side_angstrom": 10.895, "positions_angstrom": {"In": [[2.833, 7.788, 4.001], [9.872, 2.012, 1.131], [5.132, 9.344, 2.024], [6.39, 1.324, 6.377], [10.033, 7.701, 4.622], [5.869, 9.116, 8.312], [0.122, 7.86, 1.528], [9.302, 2.777, 8.786], [9.998, 1.93, 5.302], [4.543, 6.403, 6.283], [2.443, 5.599, 1.278], [3.289, 0.889, 8.207], [5.262, 6.234, 10.862], [2.638, 9.055, 9.969], [7.793, 6.857, 2.4], [1.689, 5.968, 9.351], [10.124, 7.864, 8.227], [7.224, 5.951, 8.321], [2.152, 10.866, 1.788], [4.042, 10.107, 5.407]], "O": [[4.052, 9.885, 8.638], [4.875, 1.191, 4.911], [9.723, 4.07, 4.97], [7.654, 5.524, 0.676], [3.701, 10.024, 0.719], [6.223, 7.438, 9.439], [9.858, 6.47, 2.904], [0.968, 9.55, 0.51], [2.545, 0.418, 6.291], [6.213, 3.154, 2.909], [8.565, 0.526, 1.863], [8.839, 6.845, 9.437], [6.34, 7.239, 6.758], [3.204, 5.574, 7.587], [2.372, 2.723, 8.599], [2.122, 7.414, 2.163], [10.667, 2.164, 7.32], [8.944, 3.433, 2.334], [7.679, 1.568, 8.011], [0.409, 6.267, 0.174], [4.986, 2.131, 7.843], [7.071, 2.38, 10.821], [2.497, 9.922, 3.745], [7.03, 10.014, 9.934], [8.96, 8.38, 1.143], [2.999, 1.618, 2.944], [4.481, 5.186, 1.55], [7.851, 1.94, 4.951], [10.438, 10.754, 5.759], [4.973, 8.701, 4.011], [5.649, 4.698, 9.235], [0.074, 1.436, 3.476], [8.07, 8.495, 3.919], [1.857, 3.318, 5.39], [0.495, 5.264, 7.716], [9.92, 9.852, 8.507], [6.101, 10.04, 6.431], [2.569, 4.413, 10.456], [1.322, 4.517, 2.73], [9.534, 1.068, 10.145], [3.29, 7.07, 10.395], [9.39, 7.084, 6.46], [3.336, 8.151, 6.086], [6.973, 5.634, 3.939], [5.972, 0.34, 2.15], [8.351, 4.356, 7.742], [1.584, 10.84, 9.017], [10.71, 9.149, 3.268], [1.079, 1.67, 0.882], [1.126, 6.785, 5.004], [6.183, 7.768, 1.276], [1.294, 7.892, 8.492], [3.832, 5.746, 4.437], [10.29, 3.642, 10.435]], "Zn": [[9.767, 5.126, 6.594], [7.191, 3.752, 1.261], [10.288, 4.632, 3.118], [1.951, 5.005, 4.568], [8.936, 9.736, 2.609], [6.287, 2.735, 9.155], [1.777, 7.012, 6.806], [7.848, 3.917, 4.175], [5.276, 5.022, 3.256], [1.401, 2.636, 2.739], [1.353, 2.906, 10.289], [9.514, 5.458, 10.771], [3.008, 1.89, 5.044], [1.258, 3.512, 7.198], [6.678, 8.464, 5.186], [4.858, 1.796, 2.906], [7.692, 8.214, 10.626], [7.416, 1.371, 3.166], [0.728, 10.571, 4.297], [3.856, 4.038, 8.728], [0.008, 10.638, 10.153], [7.051, 0.524, 0.449], [0.466, 0.107, 7.4], [8.383, 10.893, 8.864]]}}, "run_times": ["r²SCAN response to a field in our DFT code, 4 runs (98 to 100 atoms): 26 to 33 s each on one H100."]}